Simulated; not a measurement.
{"title": "an adsorbed TiCl₃ taking Cl from the terrace, and leaving as TiCl₄, on Ti(0001) with 1 Cl on the cell's terrace", "sort": "a metal adatom's uptake of a ligand, and its desorption", "process": "chemical etching, by neutral molecules or atoms in a vacuum, with no ions, light or solvent", "equation": "*TiCl₃ + *Cl → TiCl₄(g)", "notation": "A star marks an atom or group that is bound to the metal, and (g) one molecule in the gas. The adatom is written with every ligand that touches it, whether or not that also touches the terrace.", "surface": "Ti(0001), with one Ti adatom as *TiCl₃, and 1 further Cl on the terrace in each cell (0.8 per nm²). A learned potential relaxed 240 arrangements, and DFT 3 of the lowest that have just those ligands on the adatom, a further Cl near it and a whole terrace. The lowest that kept those ligands and the terrace in DFT began the search for paths. But the energies count from a form that r²SCAN+rVV10 puts about 0.23 eV lower. It came from a later check, which compared the minima that DFT had already met with any new ones that a learned potential proposed and DFT relaxed, with the further Cl at any distance. Another may be lower still.", "series": [{"series": "A metal's adatom takes a ligand from the terrace and desorbs (the element that it takes: Cl; the atoms of that element that it already has: 3; its other ligands, which are O atoms: 0; the atoms of that element on the cell's terrace: 1)", "what_changes": "the metal and its face", "here": "Ti on Ti(0001)"}, {"series": "A metal's adatom takes a ligand from the terrace and desorbs (the metal and its face: Ti on Ti(0001); the atoms of that element that it already has: 3; its other ligands, which are O atoms: 0; the atoms of that element on the cell's terrace: 1)", "what_changes": "the element that it takes", "here": "Cl"}, {"series": "A metal's adatom takes a ligand from the terrace and desorbs (the metal and its face: Ti on Ti(0001); the element that it takes: Cl; its other ligands, which are O atoms: 0; the atoms of that element on the cell's terrace: 1)", "what_changes": "the atoms of that element that it already has", "here": 3}, {"series": "A metal's adatom takes a ligand from the terrace and desorbs (the metal and its face: Ti on Ti(0001); the element that it takes: Cl; the atoms of that element that it already has: 3; its other ligands, which are O atoms: 0)", "what_changes": "the atoms of that element on the cell's terrace", "here": 1}], "method": {"slab": "The slab was cut from the bulk crystal, with 4 atomic layers. The lowest 2 are held at the bulk's places. For this record DFT relaxed all but the 32 held atoms of the slab's 69 (Ti₆₅Cl₄), in a periodic cell of 11.71 by 11.71 Å at 120° (1.19 nm²) that is 22.5 Å high.", "dft": "Plane-wave PAW DFT, with a cutoff of 510 eV (around which the plane waves fade out), a 3×3 mesh of k-points centred on Γ, Gaussian smearing of 0.2 eV and a dipole correction. Each gas is one molecule in a box, at the same cutoff. Structures were converged on r²SCAN+rVV10's own forces, to 0.03 eV/Å unless a doubt says otherwise, by our optimiser, in which a learned potential only chooses the next point. Each energy is then a single point with a search for lower electronic states, magnetic ones included. That search keeps the metal's magnetic order.", "search": "Paths were searched with the potential PET-MAD (PET-MAD-S 1.6, learned from r²SCAN without spin), with D3(BJ) added. From 2 choices of reacting atoms it relaxed 285 poses with the bonds half made, tried to climb from 5 of them to saddles, and drove the bonds from 30 other starts, and found 12 paths, repeats included. The choices were of these sorts: with Cl pulled along the terrace; with Cl pulled off the terrace. 2 of the lowest paths were then tried in DFT. A path, or another reaction altogether, may exist. Beside those counts, a second search from 22 new starts, with another learned potential, offered DFT no further path.", "zero_point_terms": "They are harmonic, from the vibrations of 9 atoms at and around the reacting bonds, with all the others held.", "warnings": "The optimiser's points go through the program's interface for dynamics, which can warn of a trajectory's energy whenever the search jumps to an unrelated structure. A real change of electronic state at a given structure shows against its single point, and is then listed as a doubt."}, "known_errors": ["This sort of step hasn't been checked against measurements. In a related check of 14 measured bonds of H, O, Cl and I atoms to metals, r²SCAN+rVV10 overbound by a mean 12% (28% in the four with a halogen), where RPBE erred by 5%.", "In 25 such steps whose site and path were searched again, from other seeds and harder, the barrier moved by a mean 0.09 eV (16%). It fell by 0.1 to 0.2 eV in four, and rose by 0.1 to 0.5 eV in six. ", "Energies are electronic ones, extrapolated to no smearing, with no zero-point, thermal or entropy terms and no spin–orbit coupling. They hold for this slab and coverage, and the slab's size wasn't varied for this case.", "The adatom stands for one that a step edge, an ion or earlier etching has supplied, and the cost of making it isn't included. Real metals often etch through a thicker reacted layer, or as dimers and trimers, which weren't calculated."], "reacting_bonds": {"mechanism_searched": "The adatom binds one more Cl, which may also stay bound to the terrace. The path ends at the adsorbed TiCl₄, if that has a minimum, and the desorption is then given only as an energy.", "bonds_to_form": ["Ti65–Cl69"], "bonds_free_to_break_or_stay": ["Ti53–Cl69", "Ti49–Cl69", "Ti52–Cl69"]}, "outcome": "No path for this step was found, so the barrier is unknown. The search ended thus: “It reacted in another way first.” The product is the lowest that a separate search with the potential found, relaxed by DFT.", "values": [{"quantity": "barrier", "definition": "No path was found.", "eV": null}, {"quantity": "reaction energy", "definition": "The energy of the products apart less that of the surface before the step. It's negative where the step releases energy.", "eV": {"r²SCAN+rVV10": 5.8, "rev-vdW-DF2": 5.72, "RPBE": 3.78}, "zero_point_term_to_add_eV": {"r²SCAN+rVV10": -0.01}}, {"quantity": "reaction energy to the lowest adsorbed product found", "definition": "The energy of the lowest adsorbed product of a separate search, to which no path was calculated, less that of the surface before the step. In it the adatom is on 3 terrace atoms, and has Cl at 2.53 Å (on 2 terrace atoms), Cl at 2.55 Å (on 3 terrace atoms), Cl at 2.56 Å (on 3 terrace atoms) and Cl at 2.62 Å (on 3 terrace atoms).", "eV": {"r²SCAN+rVV10": 0.55, "rev-vdW-DF2": 0.46}}, {"quantity": "desorption energy from the lowest adsorbed product found", "definition": "The energy of the products apart less that of this adsorbed product. No barrier to it was searched for.", "eV": {"r²SCAN+rVV10": 5.25, "rev-vdW-DF2": 5.26, "RPBE": 3.19}}], "notes": ["rev-vdW-DF2's values are less sure, since the program warned of the surface before the step and the surface after the step (unconfirmed state).", "In rev-vdW-DF2 the atoms' moments differ much from r²SCAN+rVV10's in the surface before the step and the surface after the step.", "In RPBE the atoms' moments differ much from r²SCAN+rVV10's in the surface before the step and the surface after the step."], "states": {"about": "All of these are r²SCAN+rVV10's, unless a key names another method. An atom's number is its place in the cell, and a bonded neighbour is any atom within about 1.3 times the sum of the covalent radii, which at a saddle can be a mere contact. Energies count from the surface before the step, with any arriving gas far away. Bader's charges are left out where their basins were doubtful, and on a slab with covalent bonds between like atoms, where their signs can mislead. Löwdin's are on another scale, and are too positive by the electrons that their orbitals miss, as their mean shows. Atoms' moments are Hirshfeld's. Where a molecule has no bound empty level, its LUMO is a state of its box. A d band's centre is taken from 10 eV below the Fermi level to 5 eV above. The dipole is the whole cell's, and is positive where its positive end is on top.", "in_order": [{"state": "the surface before the step", "is": "a minimum", "energy_eV": 0.0, "lengths_Å": {"Ti65–Cl69": 5.83, "Ti53–Cl69": 3.79, "Ti49–Cl69": 4.79, "Ti52–Cl69": 2.5}, "bonded_neighbours_Å": {"Ti49": "9 Ti at 2.73 to 3.07", "Ti52": "Cl69 2.50, 9 Ti at 2.76 to 3.11", "Ti53": "Cl67 2.60, 10 Ti at 2.74 to 3.21", "Ti65": "Ti58 2.34, Ti62 3.07, Ti57 3.09, Ti53 3.21, Ti63 3.32, Cl67 2.44, Cl66 2.65, Cl68 2.78", "Cl69": "Ti56 2.48, Ti52 2.50, Ti51 2.54"}, "loewdin_charges_e": {"Ti49": 0.18, "Ti52": 0.28, "Ti53": 0.31, "Ti65": 0.5, "Cl69": -0.34, "mean of all atoms": 0.16}, "moments_muB": {"cell": 7.35, "Ti49": -1.35, "Ti52": -1.1, "Ti53": -0.95, "Ti65": 1.02, "Cl69": -0.12}, "work_function_eV": 3.79, "d_band_centres_from_the_fermi_level_eV": {"Ti49": 1.05, "Ti52": 0.95, "Ti53": 0.95, "Ti65": 0.9}, "cell's_moment_by_method_muB": {"r²SCAN+rVV10": 7.3, "rev-vdW-DF2": 10.6, "RPBE": 7.4}, "dipole_e_Å": 0.2}, {"state": "the surface after the step", "is": "a minimum", "bonded_neighbours_Å": {"Ti49": "9 Ti at 2.77 to 2.93", "Ti52": "9 Ti at 2.77 to 2.93", "Ti53": "9 Ti at 2.77 to 2.93"}, "loewdin_charges_e": {"Ti49": 0.2, "Ti52": 0.2, "Ti53": 0.2, "mean of all atoms": 0.18}, "moments_muB": {"cell": 0.58, "Ti49": -1.5, "Ti52": -1.5, "Ti53": -1.5}, "work_function_eV": 4.06, "cell's_moment_by_method_muB": {"r²SCAN+rVV10": 0.6, "rev-vdW-DF2": 13.9, "RPBE": 1.9}, "dipole_e_Å": 0.01}, {"state": "the leaving gas", "is": "a molecule of TiCl₄", "lengths_Å": {"Ti65–Cl69": 2.17}, "bonded_neighbours_Å": {"Ti65": "Cl69 2.17, Cl66 2.17, Cl68 2.17, Cl67 2.17", "Cl69": "Ti65 2.17"}, "bader_charges_e": {"Ti65": 2.03, "Cl69": -0.51}, "loewdin_charges_e": {"Ti65": 1.12, "Cl69": -0.24, "mean of all atoms": 0.03}, "homo_lumo_gap_eV": {"r²SCAN+rVV10": 4.07}}]}, "structures": {"about": "Positions in Å of the reacting groups and the atoms that hold them, with the vacuum along +z. The minima and saddles are r²SCAN+rVV10's. The slab is periodic in its plane, so two bonded atoms may be printed a cell apart.", "the surface before the step": "Ti49 1.43 0.85 12.87; Ti51 10.21 5.89 13.16; Ti52 8.72 8.56 13.02; Ti53 4.48 1.04 13.14; Ti54 3.05 3.41 13.19; Ti56 11.73 8.50 12.96; Ti57 7.21 0.89 12.95; Ti58 5.93 3.36 12.44; Ti61 10.16 0.87 13.04; Ti62 8.76 3.38 13.02; Ti63 7.19 5.85 13.01; Ti65 6.24 3.19 14.76; Cl66 8.43 1.71 14.96; Cl67 4.03 2.34 15.34; Cl68 8.38 4.96 14.99; Cl69 10.26 7.80 14.84", "the surface after the step": "Ti49 1.46 0.84 12.97; Ti51 4.39 -4.23 12.97; Ti52 2.93 -1.69 12.97; Ti53 4.39 0.84 12.97; Ti54 2.93 3.38 12.97; Ti56 5.85 -1.69 12.97; Ti57 7.32 0.84 12.97; Ti58 5.85 3.38 12.97; Ti61 -1.46 0.85 12.97; Ti62 -2.93 3.38 12.97; Ti63 1.46 -4.23 12.97"}, "notes_on_the_results": {"doubts": ["This slab's lowest state is magnetic in r²SCAN+rVV10, and more weakly so in RPBE, which wasn't checked against a measurement."]}, "run_times": ["search for an adatom's site with the learned potential PET-MAD and D3(BJ), 2 runs (69 atoms): 568 to 580 s each on 16 vCPUs (AMD EPYC).", "r²SCAN+rVV10 relaxation, with the learned potential PET-MAD choosing the steps, 8 runs (64 to 69 atoms): 328 to 954 s each on 32 vCPUs (AMD EPYC, AMD EPYC 9755, Intel Xeon).", "r²SCAN+rVV10 single point, with a search for lower electronic states, 8 runs (64 to 69 atoms): 287 to 662 s each on 32 vCPUs (AMD EPYC, AMD EPYC 9755, Intel Xeon).", "r²SCAN+rVV10 relaxations of a molecule in the DFT code, from several shapes and spins (5 atoms): 107 s on 8 vCPUs (AMD EPYC).", "search for the step's paths with the learned potential PET-MAD and D3(BJ), 2 runs (69 atoms): 806 to 1,530 s each on 16 vCPUs (AMD EPYC, Intel Xeon).", "starts for a second search with the learned potential PET-MAD and D3(BJ), 2 runs (69 atoms): 137 to 178 s each on 8 vCPUs (AMD EPYC).", "searches for saddles and their ends with a learned potential, and not DFT, 2 runs (69 atoms): 45 to 50 s each on one shared H100.", "single points on a second search's paths with the learned potential PET-MAD and D3(BJ), 2 runs (69 atoms): 28 to 45 s each on 4 vCPUs (AMD EPYC, Intel Xeon).", "r²SCAN+rVV10 search for saddles and their ends in the DFT code, with the learned potential PET-MAD choosing the steps, 2 runs (69 atoms): 2,253 to 34,116 s each on 32 vCPUs (AMD EPYC, Intel Xeon).", "search for the lowest product with the learned potential PET-MAD and D3(BJ) (69 atoms): 134 s on 16 vCPUs (AMD EPYC).", "r²SCAN+rVV10 relaxation of a molecule in the DFT code, with the learned potential PET-MAD choosing the steps, 2 runs (5 atoms): 20 to 22 s each on 8 vCPUs (AMD EPYC).", "r²SCAN+rVV10 single point of a molecule in the DFT code, with a search for lower electronic states, 2 runs (5 atoms): 43 to 44 s each on 8 vCPUs (Intel Xeon).", "rev-vdW-DF2 single point of a molecule in the DFT code, with a search for lower electronic states (5 atoms): 13 s on 8 vCPUs (AMD EPYC).", "RPBE single point of a molecule in the DFT code, with a search for lower electronic states (5 atoms): 11 s on 8 vCPUs (Intel Xeon).", "rev-vdW-DF2 single point, with a search for lower electronic states, 3 runs (64 to 69 atoms): 676 to 1,083 s each on 32 vCPUs (AMD EPYC 9755, Intel Xeon).", "RPBE single point, with a search for lower electronic states, 3 runs (64 to 69 atoms): 189 to 352 s each on 32 vCPUs (AMD EPYC 9755, Intel Xeon, Intel Xeon 6975P-C).", "r²SCAN+rVV10 force constants by finite differences in the DFT code, 2 runs (64 to 69 atoms): 929 to 3,111 s each on 32 vCPUs (AMD EPYC 9755, Intel Xeon).", "r²SCAN+rVV10 force constants by finite differences in the DFT code (5 atoms): 116 s on 8 vCPUs (Intel Xeon)."]}